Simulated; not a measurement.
{"formula": "EuPaI6", "space_group": "C2/c", "property": "magnetic ordering temperature, exchange couplings and magnons", "method": {"name": "r²SCAN+U (U = 5.4 eV on Eu) linear response, with a classical Monte Carlo", "program": "The DFT code and UppASD 6.0.2", "known_error": "In our tests its ordering temperature was within a fifth of the measured one for two antiferromagnetic insulators of Eu, but up to nearly twice it for two ferromagnetic ones and for MnF₂, and 14 to 41% too low for 9 of 12 insulators of 3d elements."}, "notes": ["These values belong to the calculated collinear order, which may well not be the real one, and another order would have others.", "The spins are turned slightly, with all the electrons free to relax, and the energy is mapped on E = −Σ J e·e over pairs of unit vectors, so a positive J favours parallel spins.", "The response is on a k-mesh of 45 points, with 172 empty bands and a smearing of 0.05 eV.", "The Curie–Weiss temperature is much rougher than an ordering temperature, and can have the wrong sign where couplings compete.", "The model leaves out the spins' dipolar energy, which matters where they order at a few kelvin.", "With a U the couplings and magnons may still be too strong. Classical spins order too low, which can hide that in the temperature.", "The remaining notes are on the crystal's structure and ground state.", "Few compounds of Pa have been made, so a missing competing phase is likelier than usual.", "r²SCAN can make the volume of a compound of divalent Eu 5% too small.", "A partly filled 5f shell has several states in r²SCAN, and a calculation can end in one that is up to 0.1 eV per atom above the lowest, with another gap and another ranking of the magnetic orders.", "The ground state's band edges weren't searched for again with spin–orbit coupling, so its gap with that may be too wide. The ground state's two gaps alone don't show whether spin–orbit coupling has inverted the bands.", "With spin–orbit coupling a gap in r²SCAN+rVV10 is usually too narrow, unless the bands are inverted, so it needn't be nearer the real one than the gap without.", "r²SCAN+rVV10 can choose the wrong magnetic order, or give one to a crystal that really has none."], "caution": "Some of these results are doubtful; see the notes after them.", "structure": {"cell": {"a": 7.763, "b": 13.396, "c": 14.238, "beta": 100.5}, "sites": [["Eu", "4e", 0, 0.0829, 0.25], ["Pa", "4e", 0, 0.4165, 0.25], ["I", "8f", 0.118, 0.2579, 0.1218], ["I", "8f", 0.1147, 0.422, 0.6245], ["I", "8f", 0.1389, 0.0851, 0.6221]], "relaxed_in": "r²SCAN+rVV10", "starting_structure": "a guess, made by putting other elements into another crystal's structure, and relaxing or resizing it with learned potentials"}, "values": {"curie_temperature_K": null}, "ground_state": {"method": "r²SCAN+rVV10", "program": "dft", "energy_above_hull_meV_per_atom": 0, "magnetic_order": "ferromagnetic", "kind_of_order_is_decided_in_this_method": false}, "notes_on_the_results": {"notes": ["Because of the f moments of Pa, none of the figures below is given as a value.", "In this calculation it is an insulator. Its spins are Eu 6.94 and Pa 1.01 μB, with what they induce around them. Spin–orbit coupling is left out, and the functional describes the f moments of Pa badly, so what follows may be far from the truth.", "The chief couplings in meV, each with the first atom's number of such neighbours: Eu–Pa +0.85 (3 at 4.47 Å); Pa–Pa +0.02 (4 at 7.74 Å), −0.04 (2 at 8.69 Å).", "All of one atom's couplings add up to: Eu +2.51, Pa +2.58 meV. The model fades them out between 7 and 14 Å, and each sum is of the faded ones, though the chief couplings are given whole.", "Cooled in UppASD, the model ends in another collinear order, 0.06 meV per spin below this order. That gain is 4.3% of the cooled state's energy. In that state the Pa–Pa pairs at 8.69 Å that are parallel in this order have a mean cosine of −1.00, and the Pa–Pa pairs at 9.79 Å that are parallel in this order have a mean cosine of −1.00.", "In a classical Monte Carlo (UppASD) the cooled state orders at 5.2 K, against 10 K in mean field. That state isn't the collinear order that was calculated. The Curie–Weiss temperature is +2.7 K for these classical spins.", "In our tests this response put near neighbours' couplings up to about 4 meV too far in favour of the order that it started from. With couplings as weak as these, that can decide whether the order is stable, and raise its temperature and its magnons' energies and speeds.", "With the same couplings, quantum spins that all had one S would have mean-field and Curie–Weiss temperatures (S + 1)/S times as large as these classical ones. But the model's moments differ in size, and if the real spins do too, no such factor holds.", "The remaining notes are on the crystal's structure and ground state.", "The ground state's moments on protactinium are the spins alone, without the orbital moments that spin–orbit coupling brings. The real moments on protactinium, and their order, may be quite different, or they may vanish.", "The magnetic order is undecided, since the lowest states are too close to rank with confidence.", "r²SCAN puts europium's filled 4f states too high, so the real gap may be much wider than r²SCAN's. r²SCAN puts the filled 5f levels of protactinium too high and the empty ones too low, so the real gap may be much wider than r²SCAN's, as it was by 1.5 to 2 eV in our tests of three dioxides."]}, "run_times": {"this_property": ["r²SCAN+U single point (16 atoms, 24 k-points, spin-polarised, light settings): 3.8 min on 16 vCPUs (Intel Xeon).", "r²SCAN+U single point with exchange couplings (16 atoms, 45 k-points, spin-polarised): 7.3 min on 32 vCPUs (Intel Xeon).", "UppASD, classical Heisenberg Monte Carlo temperature scan with the model's ground state (4 spins and 120 couplings per cell, supercells of some thousands of spins): 45 s on 16 vCPUs (Intel Xeon).", "Together these used 5.1 vCPU-hours."]}}